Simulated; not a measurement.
{"formula": "Sc6SnSe3S2", "space_group": "C2/m", "property": "band gap", "method": {"name": "HSE06, without phonons or spin–orbit coupling, but for the values that name the coupling", "program": "dft", "known_error": "In our tests HSE06 closed several narrow gaps, of up to 0.3 eV, and an optical one of 0.75 eV. A zero can also be false where the real crystal has a lower symmetry."}, "notes": ["The calculation keeps the crystal's symmetry, so it could miss a gap that needs orbitals or charges to order, or atoms to pair."], "values": {"band_gap_eV": 0.0, "band_gap_with_spin_orbit_eV": 0.0}, "structure": {"cell": {"a": 16.886, "b": 3.827, "c": 7.778, "beta": 103.47}, "sites": [["Sc", "4i", 0.172, 0, 0.1099], ["Sc", "4i", 0.1754, 0, 0.5713], ["Sc", "4i", 0.492, 0, 0.7364], ["Sn", "2a", 0, 0, 0], ["Se", "2c", 0, 0, 0.5], ["Se", "4i", 0.3355, 0, 0.168], ["S", "4i", 0.3321, 0, 0.6613]], "relaxed_in": "r²SCAN", "starting_structure": "a calculated one from the Alexandria database"}, "ground_state": {"method": "r²SCAN", "program": "dft", "energy_above_hull_meV_per_atom": 82, "band_gap_eV": 0.0, "band_gap_with_spin_orbit_eV": 0.0, "magnetic_order": "none"}, "notes_on_the_results": {"notes": ["When HSE06 is made self-consistent with spin–orbit coupling, there is still no gap."]}, "run_times": {"this_property": ["HSE06 single point with band energies (12 atoms, 80 k-points, bands at 10 k-points): 45 s on 16 vCPUs (Intel Xeon).", "r²SCAN+SOC single point with band energies (12 atoms, 135 k-points, with a search for the band edges over many further k-points): 44 s on 16 vCPUs (Intel Xeon).", "HSE06+SOC single point with band energies (12 atoms, 80 k-points, bands at 3 k-points): 5.9 min on 32 vCPUs (Intel Xeon).", "Together these used 3.5 vCPU-hours."]}}